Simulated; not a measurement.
{"formula": "NaBr", "space_group": "Fm-3m", "property": "relaxed structure and ground state", "method": {"name": "optB88-vdW", "program": "VASP 6.6.1", "in_general": "The crystal is relaxed with density functional theory in VASP, a plane-wave PAW code, using optB88-vdW, a nonlocal van der Waals functional, with spin. DFT starts from a learned potential's guess (PET-MAD or PET-OMat) where that lies near the starting structure, and from the starting structure too where the guess goes far. A few collinear magnetic orders are tried wherever a moment survives, and the relaxation keeps the starting symmetry unless such an order lowers it. All this is at 0 K, for perfectly ordered crystals, without zero-point energy, spin–orbit coupling or a Hubbard U. VASP gives the energies, forces and stresses, and our own optimiser moves the atoms and the cell, with the stress corrected for the finite cutoff."}, "values": {"volume_Å3_per_atom": 26.26, "density_g_per_cm3": 3.25, "formation_energy_eV_per_atom": -1.681, "band_gap_eV": 4.15, "least_direct_gap_eV": 4.15, "magnetic_order": "none"}, "structure": {"cell": {"a": 5.945}, "sites": [["Na", "4a", 0, 0, 0], ["Br", "4b", 0.5, 0.5, 0.5]], "relaxed_in": "optB88-vdW", "starting_structure": "a measured one from the Crystallography Open Database", "before_relaxation": {"space_group": "Fm-3m", "cell": {"a": 5.974}, "sites": [["Na", "4a", 0, 0, 0], ["Br", "4b", 0.5, 0.5, 0.5]]}}, "measured": ["Measured at 305 K: a = 5.974 Å (Deshpande, Acta Crystallographica, 1961; COD 9007464). The relaxed volume is 1.4% smaller."], "notes_on_the_results": {"notes": ["Relaxed NaBr: space group Fm-3m, 2 atoms in the primitive cell, 26.26 Å³ per atom, 3.25 g/cm³", "Neighbours: Na has 6 Br at 2.97 Å [NaBr₆ octahedron]. Br has 6 Na at 2.97 Å.", "Formation energy: −1.681 eV per atom, from bcc Na (space group Im-3m) and solid Br₂ (space group Cmce).", "Magnetism: no moments survive from a start with parallel spins.", "Band gap (optB88-vdW): 4.15 eV, direct, at Γ."]}, "run_times": {"this_calculation": ["VASP, optB88-vdW single point, 2 runs (2 atoms): 7 s (5×5×5 k-mesh, spin-polarised, light settings) and 11 s (7×7×7 k-mesh) on 16 vCPUs (AMD EPYC).", "The learned potential PET-OMat, finite-difference Hessian to precondition DFT's relaxation (2 atoms): 12 s on 4 vCPUs (AMD EPYC).", "VASP, optB88-vdW relaxation (2 atoms, 5×5×5 k-mesh, 3 steps): 17 s on 16 vCPUs (AMD EPYC).", "VASP, optB88-vdW single point with band energies (2 atoms, 6×6×6 k-mesh, bands at 47 k-points): 15 s on 16 vCPUs (AMD EPYC).", "Together these used 14 vCPU-minutes."]}}